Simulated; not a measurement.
{"material": "amorphous Si₅₉B₂₃Ti₁₈ oxide", "nominal_atomic_percent": {"B": 7.97, "O": 65.34, "Si": 20.45, "Ti": 6.24}, "how_its_cells_were_made": "The learned potential PET-MAD-S 1.6 cooled 6 melts of about 100 atoms (starting temperature 4200 to 4500 K) at 120 K/ps, with its pressure corrected to DFT's, to 45% of their starting temperature, and then to 300 K in a few ps. VASP, in r²SCAN+rVV10 without spin, then relaxed each glass's atoms and volume at 0 K. Springs kept the hot anions from pairing. So fast a quench leaves more disorder than a real glass has, and the composition may really crystallise or unmix.", "cell": "Number 5 of 6. One cell's values scatter about the glass's.", "atoms_in_the_cell": {"B": 8, "O": 66, "Si": 21, "Ti": 6}, "structure": {"method": "A learned potential's quench, last relaxed in r²SCAN+rVV10 by our DFT code.", "cubic_cell_side_angstrom": 11.082, "positions_angstrom": {"B": [[6.4, 7.19, 9.89], [8.94, 4.37, 8.42], [8.16, 4.54, 3.38], [10.2, 9.75, 3.13], [4.36, 4.93, 3.2], [8.14, 9.46, 1.64], [0.65, 10.48, 10.1], [7.01, 2.4, 2.67]], "O": [[6.02, 1.28, 6.35], [8.42, 7.88, 6.78], [5.43, 0.41, 10.79], [4.4, 3.71, 2.53], [5.25, 5.16, 4.2], [1.62, 4.94, 7.36], [4.79, 8.42, 2.08], [1.59, 1.74, 3.42], [1.46, 2.09, 8.5], [8.45, 3.97, 4.57], [10.46, 9.57, 6.98], [10.16, 2.08, 4.0], [6.3, 8.04, 10.93], [3.71, 2.1, 5.03], [6.13, 5.83, 10.12], [7.55, 1.74, 3.71], [7.46, 8.22, 2.25], [6.42, 6.17, 6.34], [2.07, 8.55, 2.8], [8.59, 1.82, 6.13], [1.34, 8.85, 5.35], [8.72, 9.35, 8.98], [1.63, 8.17, 0.15], [8.38, 5.52, 7.98], [3.31, 10.23, 0.71], [10.46, 7.58, 9.9], [3.6, 5.77, 8.76], [1.17, 0.56, 10.68], [2.2, 4.14, 4.38], [9.98, 1.64, 9.96], [8.61, 5.75, 3.06], [10.54, 8.46, 3.44], [6.7, 7.52, 8.62], [2.24, 10.96, 7.03], [3.82, 6.9, 0.22], [10.56, 10.13, 10.74], [3.01, 4.22, 0.33], [1.09, 9.84, 9.03], [0.65, 3.15, 11.03], [8.47, 5.79, 0.43], [3.53, 1.76, 0.75], [3.75, 6.04, 6.21], [7.23, 10.39, 1.13], [10.77, 6.84, 1.31], [1.11, 4.68, 2.07], [8.85, 8.62, 0.56], [7.42, 3.75, 2.38], [1.11, 2.48, 5.92], [3.83, 2.0, 7.6], [7.71, 1.72, 11.07], [8.31, 3.69, 9.48], [1.03, 6.5, 4.06], [7.71, 1.32, 8.48], [0.02, 10.74, 3.46], [3.36, 5.83, 2.9], [6.1, 6.09, 1.64], [5.36, 3.78, 0.09], [10.69, 1.47, 1.55], [3.34, 0.37, 9.43], [2.02, 7.63, 7.6], [9.05, 10.07, 2.53], [5.27, 3.8, 6.4], [7.9, 10.45, 6.75], [10.06, 3.82, 7.87], [6.14, 1.74, 1.86], [1.06, 5.64, 10.58]], "Si": [[5.15, 5.31, 5.82], [2.69, 6.19, 7.45], [1.38, 4.43, 0.5], [8.73, 2.37, 4.65], [1.02, 8.14, 3.97], [4.16, 3.19, 1.02], [0.08, 1.22, 3.08], [8.46, 2.07, 9.69], [1.87, 5.33, 3.36], [7.48, 6.73, 7.41], [6.65, 0.71, 0.67], [0.5, 7.11, 10.98], [8.92, 9.32, 7.34], [2.18, 2.55, 4.7], [0.06, 1.66, 0.01], [6.07, 7.75, 1.47], [9.62, 8.94, 10.23], [4.73, 2.27, 6.31], [2.65, 1.0, 8.12], [3.82, 0.4, 10.94], [7.5, 0.91, 6.93]], "Ti": [[1.24, 9.34, 7.17], [9.06, 6.94, 1.74], [3.07, 8.54, 1.3], [6.91, 4.91, 0.57], [4.19, 5.52, 10.4], [0.73, 3.38, 7.45]]}}, "density": {"method": "The volume that VASP's r²SCAN+rVV10 gave after the learned potential's quench.", "known_error": "It was 4% from the measured density (root mean square) in 45 oxide glasses and dense films.", "g_per_cm3": 2.46}, "thermal_conductivity": {"method": "Calculated by the harmonic theory of Allen and Feldman, in r²SCAN+rVV10 without spin, by our plane-wave PAW DFT code. That relaxed the cell's atoms again at its volume, to 0.003 eV/Å, and found its force constants by perturbation theory, at 500 eV and Γ. They were interpolated to 4×4×4 wavevectors, with the long-ranged forces of the Born charges. A mode's diffusivity sums its couplings to the others by the heat flux, and we gave that sum's delta function a Gaussian's standard deviation of 1.5 meV, which is four spacings of the lower half of the modes. The modes have Bose–Einstein statistics, and the structure is frozen at every temperature. Anharmonicity, the long free paths of sound waves, any electrons' heat and a film's interfaces are left out.", "known_error": "It usually reads low, and it failed its check on films. For about 55 bulk oxide glasses at room temperature, it gave a median 0.8 of the measured value, and 0.65 to 1.1 for eight in ten. About a quarter of those were measured as diffusivities, which we multiplied by our own heat capacities. For 19 oxide and nitride films the median was 0.8 too, but that range was 0.5 to 1.6, and it predicted the changes between one laboratory's films no better than assuming none. In–Zn and In–Ga–Zn oxides read 0.45 to 0.75, and no oxide of Hf or Zr could be checked. Other temperatures are nearly unchecked, and the cold values can be much lower still, as Si₃N₄'s was at 100 K.", "at_300_k_w_per_m_k": 0.903, "along_x_y_and_z_at_300_k_w_per_m_k": [0.859, 1.03, 0.821], "by_temperature_w_per_m_k": {"100 K": 0.45, "150 K": 0.626, "200 K": 0.749, "250 K": 0.837, "300 K": 0.903, "400 K": 0.994, "500 K": 1.05, "600 K": 1.09}}, "dielectric_response": {"method": "Perturbation theory in r²SCAN+rVV10 by our DFT code, on a shifted 2×2×2 mesh, with the ions' part from the harmonic modes at Γ. One soft mode can dominate that part in a cell.", "known_error": "These weren't themselves checked against measurements. In 356 oxide cells both constants were a median 2% above those of a method in VASP, whose static constant erred by about 25% against measured oxides. That one was 1.6 to 1.8 times too high for five of nine films with much La or Zr, and only 0.4 to 0.6 of the four highest measured constants, those of Nb₂O₅, SrTa₂O₆, LaLuO₃ and a bismuth borate.", "electronic_dielectric_constant": 2.59, "static_dielectric_constant": 5.79, "mean_born_charges_e": {"B": 2.31, "O": -1.76, "Si": 3.48, "Ti": 4.1}}, "run_times": ["r²SCAN+rVV10 relaxation, perturbation theory with a field and Allen–Feldman sums in our DFT code (101 atoms): 489 s on 16 vCPUs (AMD EPYC)."]}